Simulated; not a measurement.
{"material": "amorphous Ge₁₂Se₅₀Te₃₈", "nominal_atomic_percent": {"Ge": 12.0, "Se": 50.0, "Te": 38.0}, "how_its_cells_were_made": "A learned potential (a NEP) cooled 6 melts of about 100 atoms (starting temperature 1200 K) at 0.7 K/ps, under 0.3 GPa, and another, PET-MAD, annealed them. VASP, in r²SCAN+rVV10 without spin, then relaxed each glass's atoms and volume at 0 K. The melts were cooled under a load, which was chosen to bring six trial glasses near their measured densities. So fast a quench leaves more disorder than a real glass has, and the composition may really crystallise or unmix.", "cell": "Number 6 of 6. One cell's values scatter about the glass's.", "atoms_in_the_cell": {"Ge": 12, "Se": 50, "Te": 38}, "structure": {"method": "A learned potential's quench, last relaxed in r²SCAN+rVV10 by our DFT code.", "cubic_cell_side_angstrom": 14.979, "positions_angstrom": {"Ge": [[0.15, 11.87, 1.33], [6.97, 11.24, 3.95], [0.44, 5.14, 10.4], [3.8, 5.83, 2.94], [1.85, 7.67, 5.15], [8.15, 7.12, 11.9], [1.28, 9.27, 7.79], [1.87, 3.97, 4.98], [14.59, 1.63, 6.33], [14.78, 13.44, 3.95], [11.13, 2.23, 5.19], [12.18, 13.99, 6.38]], "Se": [[8.43, 0.44, 14.49], [3.99, 10.38, 13.86], [13.48, 12.19, 5.5], [1.65, 2.79, 2.9], [13.75, 13.78, 1.83], [6.55, 3.7, 8.71], [11.6, 0.09, 4.34], [8.69, 5.37, 13.44], [6.73, 9.4, 5.37], [6.03, 2.16, 6.94], [14.58, 6.23, 8.46], [6.46, 1.13, 11.55], [9.11, 12.32, 4.05], [13.04, 11.98, 9.35], [1.5, 2.9, 7.07], [9.33, 6.49, 1.6], [11.21, 14.63, 11.29], [7.7, 9.18, 13.02], [0.3, 2.97, 14.29], [1.76, 11.49, 8.45], [9.98, 2.13, 7.25], [2.1, 14.58, 10.37], [14.49, 5.93, 12.42], [0.95, 0.32, 4.84], [14.03, 9.79, 1.79], [10.19, 3.53, 3.43], [0.41, 5.84, 4.79], [5.28, 12.72, 4.83], [13.5, 0.31, 7.95], [4.1, 4.76, 5.06], [14.8, 8.4, 9.48], [5.84, 5.89, 1.78], [0.34, 9.41, 5.61], [13.47, 3.03, 0.81], [1.07, 12.07, 14.17], [0.14, 2.81, 10.14], [2.71, 5.83, 10.47], [2.99, 7.66, 7.26], [6.52, 10.36, 1.81], [5.12, 2.19, 0.85], [6.24, 6.11, 10.88], [7.87, 2.59, 10.24], [2.11, 4.76, 1.63], [4.51, 9.0, 10.46], [13.2, 3.36, 5.51], [9.0, 7.34, 6.39], [4.42, 13.15, 0.43], [9.66, 7.38, 10.18], [1.63, 12.11, 3.2], [3.23, 8.12, 3.29]], "Te": [[2.96, 5.52, 12.99], [7.99, 10.52, 9.16], [13.02, 2.84, 11.69], [5.44, 4.38, 12.58], [0.35, 11.39, 10.64], [13.43, 12.13, 13.36], [13.49, 8.88, 14.46], [10.92, 6.27, 14.41], [6.06, 14.96, 4.01], [10.75, 9.32, 14.03], [3.88, 0.48, 8.71], [8.0, 0.41, 7.08], [11.19, 4.31, 10.26], [7.15, 6.3, 3.96], [11.38, 6.61, 6.76], [12.03, 9.26, 7.77], [10.5, 14.63, 0.74], [5.68, 13.39, 8.6], [3.51, 11.17, 11.36], [12.44, 7.08, 4.08], [10.55, 12.46, 12.47], [9.4, 10.06, 6.75], [4.02, 0.11, 2.01], [10.15, 13.01, 7.66], [1.13, 0.45, 14.39], [9.96, 12.05, 1.62], [11.33, 10.48, 10.47], [7.57, 2.11, 1.39], [7.84, 3.7, 4.51], [5.54, 9.47, 8.15], [5.34, 8.32, 13.8], [10.42, 8.35, 2.91], [3.1, 0.7, 12.51], [6.97, 12.6, 0.62], [12.06, 6.7, 11.4], [13.51, 14.88, 12.59], [7.23, 13.81, 10.93], [11.3, 3.22, 14.45]]}}, "density": {"method": "The volume that VASP's r²SCAN+rVV10 gave after the learned potential's quench.", "known_error": "It was about 4% under the measured density in 32 chalcogenide glasses and films.", "g_per_cm3": 4.78}, "thermal_conductivity": {"method": "Calculated by the harmonic theory of Allen and Feldman, in r²SCAN+rVV10 without spin, by our plane-wave PAW DFT code. That relaxed the cell's atoms again at its volume, to 0.003 eV/Å, and found its force constants by perturbation theory, at 300 eV and Γ. They were interpolated to 4×4×4 wavevectors, with the long-ranged forces of the Born charges. A mode's diffusivity sums its couplings to the others by the heat flux, and we gave that sum's delta function a Gaussian's standard deviation of 0.32 meV, which is four spacings of the lower half of the modes. The modes have Bose–Einstein statistics, and the structure is frozen at every temperature. Anharmonicity, the long free paths of sound waves, any electrons' heat and a film's interfaces are left out.", "known_error": "It usually reads low, and it failed its check on changes. For about 35 chalcogenide glasses and films at room temperature, it gave a median of about 0.75 of the measured value, and 0.6 to 1.15 for eight in ten. Most bulk selenides read about 0.7, as did Ge₂Sb₂Te₅, the best-measured film, while one laboratory's films and two Te-rich glasses mostly read high. It followed the changes among bulk Ge–Ga–Se glasses, but among like tellurides it did worse than assuming none. Other temperatures are unchecked, and many such glasses soften or crystallise below 600 K.", "cautions": ["Some of these results are doubtful; see the notes after them."], "at_300_k_w_per_m_k": 0.119, "along_x_y_and_z_at_300_k_w_per_m_k": [0.138, 0.115, 0.103], "by_temperature_w_per_m_k": {"100 K": 0.111, "150 K": 0.116, "200 K": 0.117, "250 K": 0.118, "300 K": 0.119, "400 K": 0.119, "500 K": 0.119, "600 K": 0.119}, "notes_on_the_results": {"cautions": ["In this cell, some interpolated modes away from Γ are imaginary, and are left out."]}}, "dielectric_response": {"method": "Perturbation theory in r²SCAN+rVV10 by our DFT code, on one shifted k-point, with the ions' part from the harmonic modes at Γ. One soft mode can dominate that part in a cell.", "known_error": "These weren't checked against measurements, and defect levels in a quenched cell's gap can inflate them. In 99 chalcogenide cells the electronic constant was a median 6% above that of a method in VASP, and the static one 9%. In this cell, the program warned that the k-points may be too few for this response.", "electronic_dielectric_constant": 10.9, "static_dielectric_constant": 20.3, "mean_born_charges_e": {"Ge": 2.61, "Se": -1.2, "Te": 0.75}}, "run_times": ["r²SCAN+rVV10 relaxation, perturbation theory with a field and Allen–Feldman sums in our DFT code (100 atoms): 3,109 s on 16 vCPUs (AMD EPYC)."]}